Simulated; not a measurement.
{"formula": "C12H12N2O4", "space_group": "P-1", "property": "relaxed structure and formation energy", "method": {"name": "r²SCAN+rVV10", "program": "dft", "known_error": "On molecular and organic crystals with hydrogen in our tests, none with a Hubbard U, it put 14 formation energies 0.1 eV per atom below their measured enthalpies, and made volumes 5% too small, on average. Its competing phases and elements may have used any of our builds. Put on one zero, their energies agreed within 0.13 meV per atom in nine of ten, but about one magnetic run in fifty ended in another state."}, "notes": ["The hull is built from a list of measured and predicted phases of these elements, in the same method. Most of those were relaxed by a learned potential and then loosely by DFT, which in a few left the potential's cell as it was.", "The formation energy leaves out zero-point energy, which matters with so much hydrogen, and in our tests those of compounds rich in N–H bonds lay 0.06 to 0.19 eV per atom below their measured enthalpies.", "The cohesive energy is relative to free atoms, and not to free molecules.", "An organic compound can lie far above the hull and still keep, since its bonds change only over high barriers.", "The groups are judged by their atoms' distances, and leave out bonds to metals.", "A label such as C1 counts that element's sites, in the structure's order.", "The formation energy is relative to graphite, H₂ molecules, O₂ molecules and N₂ molecules.", "Our list of phases has no other structure of this formula, so none was compared.", "In a crystal of molecules, the gap in r²SCAN+rVV10 was typically 35 to 45% narrower than by G₀W₀ in our tests."], "structure": {"cell": {"a": 6.908, "b": 8.915, "c": 9.662, "alpha": 74.6, "beta": 71.58, "gamma": 77.05}, "sites": [["C", "2i", 0.0491, 0.4341, 0.1867], ["C", "2i", 0.0704, 0.3123, 0.7063], ["C", "2i", 0.0696, 0.466, 0.7049], ["C", "2i", 0.2306, 0.0068, 0.1487], ["C", "2i", 0.247, 0.9742, 0.0128], ["C", "2i", 0.2794, 0.4094, 0.4922], ["C", "2i", 0.2867, 0.9322, 0.4022], ["C", "2i", 0.3147, 0.8948, 0.254], ["C", "2i", 0.3474, 0.8281, 0.9804], ["C", "2i", 0.3564, 0.7874, 0.8385], ["C", "2i", 0.4206, 0.7507, 0.2195], ["C", "2i", 0.4366, 0.7169, 0.0838], ["H", "2i", 0.0132, 0.775, 0.2112], ["H", "2i", 0.0545, 0.6137, 0.8498], ["H", "2i", 0.149, 0.3357, 0.2371], ["H", "2i", 0.1464, 0.5029, 0.0897], ["H", "2i", 0.1503, 0.1183, 0.1762], ["H", "2i", 0.1819, 0.0609, 0.931], ["H", "2i", 0.2261, 0.1782, 0.533], ["H", "2i", 0.2409, 0.637, 0.5363], ["H", "2i", 0.2908, 0.8674, 0.6498], ["H", "2i", 0.3876, 0.4164, 0.3826], ["H", "2i", 0.4918, 0.6652, 0.2992], ["H", "2i", 0.4853, 0.3964, 0.9412], ["O", "2i", 0.2485, 0.0733, 0.4109], ["O", "2i", 0.2803, 0.9043, 0.7453], ["O", "2i", 0.3031, 0.8159, 0.5107], ["O", "2i", 0.4236, 0.6544, 0.8145], ["N", "2i", 0.201, 0.2806, 0.5737], ["N", "2i", 0.2027, 0.5233, 0.5696]], "relaxed_in": "r²SCAN+rVV10", "before_relaxation": {"source": "a measured one from the Crystallography Open Database", "space_group": "P-1", "cell": {"a": 7.265, "b": 8.946, "c": 9.684, "alpha": 75.41, "beta": 72.73, "gamma": 77.97}, "sites": [["C", "2i", 0.0354, 0.4311, 0.1971], ["C", "2i", 0.0729, 0.3161, 0.6976], ["C", "2i", 0.0764, 0.4666, 0.6977], ["C", "2i", 0.2333, 0.0002, 0.1496], ["C", "2i", 0.2493, 0.9676, 0.0138], ["C", "2i", 0.2812, 0.4047, 0.4942], ["C", "2i", 0.2892, 0.9282, 0.4011], ["C", "2i", 0.3154, 0.8914, 0.2525], ["C", "2i", 0.3475, 0.8258, 0.979], ["C", "2i", 0.3604, 0.7839, 0.8364], ["C", "2i", 0.4187, 0.7511, 0.2159], ["C", "2i", 0.4346, 0.7174, 0.0808], ["H", "2i", 0.0028, 0.7516, 0.2289], ["H", "2i", 0.0519, 0.5969, 0.8465], ["H", "2i", 0.0991, 0.3383, 0.2488], ["H", "2i", 0.1312, 0.4856, 0.121], ["H", "2i", 0.1672, 0.0955, 0.1718], ["H", "2i", 0.1937, 0.0413, 0.9453], ["H", "2i", 0.222, 0.192, 0.532], ["H", "2i", 0.244, 0.616, 0.535], ["H", "2i", 0.297, 0.864, 0.655], ["H", "2i", 0.3729, 0.4115, 0.4032], ["H", "2i", 0.4779, 0.679, 0.2833], ["H", "2i", 0.4969, 0.3771, 0.9421], ["O", "2i", 0.2502, 0.0657, 0.4125], ["O", "2i", 0.2814, 0.8969, 0.7469], ["O", "2i", 0.3081, 0.8124, 0.5065], ["O", "2i", 0.4325, 0.6567, 0.8089], ["N", "2i", 0.2007, 0.281, 0.5703], ["N", "2i", 0.21, 0.5188, 0.5686]]}}, "values": {"formation_energy_eV_per_atom": -0.346, "energy_above_hull_meV_per_atom": 160, "cohesive_energy_eV_per_atom": 5.06, "band_gap_eV": 3.36, "gap_is_direct": false, "least_direct_gap_eV": 3.38, "density_g_per_cm3": 1.53, "volume_Å3_per_atom": 8.96, "magnetic_order": "none", "covalent_groups_of_non_metals_per_formula_unit": {"C4H7N2": 1, "C8H5O4": 1}, "dimensions_of_bonding": 0, "is_polar": false, "nearest_neighbours_Å": {"H–O": 1.04, "H–N": 1.05, "C–H": 1.07, "C–O": 1.23, "C–C": 1.37}, "neighbours": {"C1": "3 H at 1.09 Å and 1 C at 1.48 Å", "C2": "1 H at 1.07 Å, 1 C at 1.37 Å and 1 N at 1.37 Å (C–C–N 107°)", "C3": "2 C at 1.37 and 1.48 Å and 1 N at 1.38 Å", "C4, C5, C11 and C12": "1 H at 1.08 Å and 2 C at 1.38 to 1.40 Å (C–C–C 120°)", "C6": "1 H at 1.08 Å and 2 N at 1.33 and 1.34 Å (N–C–N 108°)", "C7 and C10": "2 O at 1.23 to 1.31 Å (124 to 125° apart) and 1 C at 1.49 to 1.50 Å", "C8 and C9": "3 C at 1.39 to 1.50 Å", "H1, H2, H3, H4, H5, H6, H10, H11 and H12": "1 C at 1.07 to 1.09 Å", "H7 and H8": "1 N at 1.05 Å, facing 1 O at 1.64 to 1.68 Å (N–H···O 157 to 171°)", "H9": "1 O at 1.04 Å, facing 1 O at 1.50 Å (O–H···O 179°)", "O1, O3 and O4": "1 C at 1.23 to 1.28 Å", "O2": "1 H at 1.04 Å and 1 C at 1.31 Å", "N1 and N2": "1 H at 1.05 Å and 2 C at 1.33 to 1.38 Å (C–N–C 109°)"}, "lowest_mixture_of_other_formulas": [{"formula": "C", "share_of_atoms": 0.383}, {"formula": "(NH4)2CO3·H2O", "space_group": "Pnma", "share_of_atoms": 0.283, "formation_energy_eV_per_atom": -0.855, "structure_is_from": "OQMD"}, {"formula": "NH3·H2O", "space_group": "Pbca", "share_of_atoms": 0.233, "formation_energy_eV_per_atom": -0.675}, {"formula": "H2O", "space_group": "R-3", "share_of_atoms": 0.1, "formation_energy_eV_per_atom": -1.067, "structure_is_from": "the Materials Project"}], "energy_above_that_mixture_meV_per_atom": 160}, "measured": ["Measured at 298 K: a = 7.265 Å, b = 8.946 Å, c = 9.684 Å, α = 75.41°, β = 72.73° and γ = 77.97° (Meng et al., Acta Crystallographica C, 2008; COD 2016645). The relaxed volume is 6.5% smaller. In the measured cell, the relaxed fractional coordinates put every atom but H within 0.13 Å of its measured place, and every H within 0.35 Å. A measured place of H is often rough, above all where it was found with X-rays, which hardly see H and put it too near the atom that it is bonded to."], "notes_on_the_results": {"notes": ["DFT reaches this structure both by itself and after a learned potential has taken the relaxation's first steps. No distortion of lower symmetry was looked for, except any that an order of spins or orbitals brings, so the crystal may be unstable against one.", "Its volume ends 7% smaller than in the measured structure from which it began. The calculation leaves out thermal and zero-point expansion.", "The strongest bonds, judged by their lengths, form separate C₈H₅O₄ and C₄H₇N₂ groups, and the shortest contact between those is H–O at 1.50 Å. That joins two of one kind of part, and not parts of different kinds. Between atoms other than H it is O–O at 2.54 Å.", "No moments survive from a start with parallel spins.", "The band gap is indirect, from a point near k = (0.17, 0.2, 0.28) to the zone-boundary point k = (0, 0.5, 0). The least direct gap lies at a point near k = (−0.17, 0.4, 0.15). Here k is in the reciprocal axes of the conventional cell."]}, "run_times": {"relaxation_and_ground_state": ["The learned potential PET-MAD, first guess at the structure, which DFT may not use (60 atoms): 40 s on 4 vCPUs (AMD EPYC).", "r²SCAN+rVV10 single point, 2 runs (60 atoms, 18 k-points, spin-polarised): 8 to 13 s each on 16 vCPUs (AMD EPYC).", "r²SCAN+rVV10 relaxation, 5 runs (60 atoms): from 12 s (18 k-points, 2 steps) to 29 s (18 k-points, 14 steps) on 16 vCPUs (AMD EPYC), summing to 85 s.", "r²SCAN+rVV10 single point with band energies, 2 runs (60 atoms, 18 k-points): 10 s (bands at 40 k-points) and 19 s (bands at 94 k-points) on 16 vCPUs (AMD EPYC).", "Together these used 39 vCPU-minutes."]}}